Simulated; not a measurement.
{"formula": "GeP2Se6", "space_group": "R3", "property": "second-order optical susceptibility", "method": {"name": "r²SCAN perturbation theory to third order, for the electrons at low frequency with the ions held, on the structure from r²SCAN+rVV10", "program": "The DFT code, with our own scripts for the figures over directions", "known_error": "In our tests on CdTe, ZnGeP₂, GaAs and ZnO, whose gaps in r²SCAN are under 1.5 eV, the largest entries were 1.2, 1.2, 1.35 and 3.2 times those measured with infrared light (ZnO's by Zu et al., arXiv:2304.14532), and a smaller entry was far rougher."}, "notes": ["The response has local fields but no excitons, and keeps r²SCAN's own gap, which is about 0.7 eV on its k-mesh, though a mesh can miss the band edges.", "d is half of χ⁽²⁾, in Voigt's notation with x along a and z along c. Symmetry, and Kleinman's at low frequency, gives the entries that aren't listed, and all change sign in the inverted crystal.", "A powder's d is Kurtz and Perry's root mean square over orientations, which ignores phase matching. The largest d is a size, without its sign."], "caution": "The crystal's structure or ground state is in some doubt; see the notes after the results.", "values": {"powder_d_pm_per_V": 19.8, "largest_d_with_pump_and_harmonic_polarised_alike_pm_per_V": 38.3, "light_polarised_for_that_d": "along c", "d_pm_per_V": {"d33": -38.3, "d11": 16.1, "d22": 7.64, "d31": 4.74}, "refractive_indices_for_light_polarised": {"across c": 3.355, "along c": 2.633}, "miller_ratio_pm_per_V": 0.029}, "structure": {"cell": {"a": 6.245, "c": 19.825}, "sites": [["Ge", "3a", 0, 0, 0], ["P", "3a", 0, 0, 0.2759], ["P", "3a", 0, 0, 0.3878], ["Se", "9b", 0.0048, 0.3181, 0.084], ["Se", "9b", 0.005, 0.6907, 0.9147]], "relaxed_in": "r²SCAN+rVV10", "starting_structure": "a calculated one from the Alexandria database"}, "ground_state": {"method": "r²SCAN+rVV10", "program": "dft", "energy_above_hull_meV_per_atom": 5, "magnetic_order": "none"}, "notes_on_the_results": {"notes": ["Miller's ratio is the powder's d over the cube of the mean linear susceptibility. The run bounds its own numerical error at 0.11 pm/V in an entry of d.", "The remaining notes are on the crystal's structure and ground state.", "At its size, the gap in r²SCAN+rVV10 is typically 20 to 40% too narrow, by our tests, and can be under half the real one."]}, "run_times": {"this_property": ["r²SCAN DFPT Raman tensors and χ⁽²⁾ with their ground state (9 atoms, 4×4×4 k-mesh, 8×8×8 k-mesh for the density and further k-points of its own for the field's response): 24 min on 16 vCPUs (Intel Xeon)."]}}